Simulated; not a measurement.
{"formula": "Ba3In7Ga4", "space_group": "C2/m", "property": "plasma frequency and Fermi velocity", "method": {"name": "r²SCAN", "program": "The DFT code and BoltzTraP2 26.3.1", "known_error": "In our tests on 28 metals, its plasma frequencies missed the measured ones by 13% in the median and were mostly too high, most of all in the magnets Fe and FeSn, at 1.7 and 2.6 times the measured."}, "notes": ["BoltzTraP2 interpolated the bands from 8816 irreducible k-points. The sums over the Fermi surface are at 300 K, without spin–orbit coupling. The plasma frequency is Drude's, unscreened. All electrons are taken to have one mean free path λ, which isn't calculated. Correlations that make electrons heavier are left out."], "structure": {"cell": {"a": 18.091, "b": 4.819, "c": 10.862, "beta": 125.82}, "sites": [["Ba", "2a", 0, 0, 0], ["Ba", "4i", 0.3147, 0, 0.3052], ["In", "2c", 0, 0, 0.5], ["In", "4i", 0.1615, 0, 0.4288], ["In", "4i", 0.333, 0, 0.9698], ["In", "4i", 0.4941, 0, 0.7072], ["Ga", "4i", 0.1458, 0, 0.873], ["Ga", "4i", 0.3411, 0, 0.7186]], "relaxed_in": "r²SCAN", "starting_structure": "a calculated one from the Alexandria database"}, "values": {"plasma_frequency_eV": 3.75, "rms_fermi_velocity_1e5_m_per_s": 6.13, "resistivity_times_mean_free_path_1e-16_ohm_m2": 23.2, "lowest_plasma_frequency_eV": 3.11, "highest_plasma_frequency_eV": 4.17, "resistivity_times_mean_free_path_along_best_axis_1e-16_ohm_m2": 20.4, "resistivity_times_mean_free_path_along_worst_axis_1e-16_ohm_m2": 30.3}, "ground_state": {"method": "r²SCAN", "program": "dft", "energy_above_hull_meV_per_atom": 77, "magnetic_order": "none"}, "notes_on_the_results": {"notes": ["The plasma frequency is 4.17 eV at 3° from the normal to the bc plane, 3.88 along b and 3.11 at 3° from c, with a root mean square of 3.75. On their own k-mesh, these sums have 0.39 states per eV and atom at the Fermi level.", "The resistivity times λ is 20.4 × 10⁻¹⁶ Ω m² at 4° from the normal to the bc plane, 21.0 along b and 30.3 at 4° from c, with a harmonic mean of 23.2."]}, "run_times": {"this_property": ["r²SCAN single point with band energies, 15 runs (14 atoms, 135 k-points): from 15 s (bands at 64 k-points) to 2.8 min (bands at 2,204 k-points) on 16 vCPUs, summing to 21 min.", "BoltzTraP2, band interpolation and Boltzmann transport, 5 runs (14 atoms, 6 bands): from 4 s (64 irreducible k-points) to 64 s (2,984 irreducible k-points) on 4 vCPUs (AMD EPYC), summing to 87 s.", "BoltzTraP2, band interpolation and Boltzmann transport (14 atoms, 6 bands, 8,816 irreducible k-points): 3.8 min on 32 vCPUs (AMD EPYC).", "Together these used 7.7 vCPU-hours."]}}